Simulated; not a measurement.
{"formula": "RbTaH2Cl8", "space_group": "P-1", "property": "relaxed structure and formation energy", "method": {"name": "r²SCAN+rVV10", "program": "dft"}, "notes": ["The values with spin–orbit coupling rest on a further run, with no atom moved. All the others leave it out.", "The hull is built from a list of measured and predicted phases of these elements, in the same method. Most of those were relaxed by a learned potential and then loosely by DFT, which in a few left the potential's cell as it was.", "In our tests the cohesive energies of 22 transition metals missed by 0.4 eV per atom on average, and a compound carries its elements' errors in proportion.", "A label such as Cl1 counts that element's sites, in the structure's order.", "The formation energy is relative to bcc Rb, bcc Ta, H₂ molecules and Cl₂ molecules.", "Our list of phases has no other structure of this formula, so none was compared.", "The gap of a halide in r²SCAN+rVV10 is typically 25 to 35% too narrow, by our tests."], "values": {"formation_energy_eV_per_atom": -1.446, "energy_above_hull_meV_per_atom": 27, "cohesive_energy_eV_per_atom": 3.47, "band_gap_eV": 3.16, "gap_is_direct": false, "least_direct_gap_eV": 3.23, "density_g_per_cm3": 2.95, "volume_Å3_per_atom": 25.86, "magnetic_order": "none", "formation_energy_with_spin_orbit_eV_per_atom": -1.445, "band_gap_with_spin_orbit_eV": 3.08, "least_direct_gap_with_spin_orbit_eV": 3.15, "dimensions_of_bonding": 3, "is_polar": false, "nearest_neighbours_Å": {"H–Cl": 1.31, "Ta–Cl": 2.35, "Rb–Cl": 3.3}, "neighbours": {"Rb": "10 Cl at 3.30 to 3.95 Å [2 more Cl at 4.46 Å]", "Ta": "6 Cl (2 at 2.35 and 4 at 2.36 Å) [TaCl₆ octahedron]", "H": "1 Cl at 1.31 Å, facing 1 Cl at 2.18 Å (Cl–H···Cl 168°)", "Cl1": "1 Ta at 2.36 Å and 2 Rb at 3.48 and 3.95 Å", "Cl2": "1 Ta at 2.35 Å and 1 Rb at 3.30 Å", "Cl3": "1 H at 2.18 Å (bonded to another atom) and 1 Ta at 2.36 Å", "Cl4": "1 H at 1.31 Å and 2 Rb at 3.41 and 3.59 Å (Rb–Cl–Rb 124°)"}, "lowest_mixture_of_other_formulas": [{"formula": "RbTaCl6", "space_group": "C2/c", "share_of_atoms": 0.667, "formation_energy_eV_per_atom": -1.893, "structure_is_from": "the Materials Project"}, {"formula": "HCl", "space_group": "Cmc2_1", "share_of_atoms": 0.333, "formation_energy_eV_per_atom": -0.632, "structure_is_from": "the Materials Project"}], "energy_above_that_mixture_meV_per_atom": 27}, "structure": {"cell": {"a": 6.18, "b": 6.574, "c": 8.081, "alpha": 75.19, "beta": 77.91, "gamma": 85.87}, "sites": [["Rb", "1a", 0, 0, 0], ["Ta", "1g", 0, 0.5, 0.5], ["H", "2i", 0.4294, 0.2902, 0.1895], ["Cl", "2i", 0.0563, 0.526, 0.7743], ["Cl", "2i", 0.1807, 0.8211, 0.3682], ["Cl", "2i", 0.3399, 0.3134, 0.4599], ["Cl", "2i", 0.4866, 0.2327, 0.043]], "relaxed_in": "r²SCAN+rVV10", "before_relaxation": {"source": "a calculated one from the Alexandria database", "space_group": "P-1", "cell": {"a": 6.707, "b": 7.118, "c": 8.687, "alpha": 70.57, "beta": 77.68, "gamma": 76.08}, "sites": [["Rb", "1a", 0, 0, 0], ["Ta", "1g", 0, 0.5, 0.5], ["H", "2i", 0.4217, 0.2441, 0.2232], ["Cl", "2i", 0.0548, 0.4883, 0.764], ["Cl", "2i", 0.1435, 0.7986, 0.3815], ["Cl", "2i", 0.3361, 0.2988, 0.4641], ["Cl", "2i", 0.4726, 0.2057, 0.0807]]}}, "notes_on_the_results": {"notes": ["DFT reaches this structure both by itself and after a learned potential has taken the relaxation's first steps. No distortion of lower symmetry was looked for, except any that an order of spins or orbitals brings, so the crystal may be unstable against one.", "The crystal's strongest bonds, judged by their lengths, formed layers before its relaxation, and now form a three-dimensional network. A bond that joins them, Rb–Cl, has shortened from 4.65 to 3.95 Å.", "No moments survive from a start with parallel spins.", "The band gap is indirect, from a point near k = (0.17, 0.04, 0.48) to the zone-boundary point k = (0.5, 0.5, 0.5). The least direct gap lies at a point near k = (0.52, 0.03, 0.41). Here k is in the reciprocal axes of the conventional cell."], "on_the_method": {"known_error": "On compounds with a large volume per atom in our tests, it missed measured formation enthalpies by 0.06 eV per atom and volumes by 1.7% on average. Its competing phases and elements may have used any of our builds. Put on one zero, their energies agreed within 0.13 meV per atom in nine of ten, but about one magnetic run in fifty ended in another state."}}, "run_times": {"relaxation_and_ground_state": ["The learned potential PET-MAD, first guess at the structure, which DFT may not use (12 atoms): 11 s on 4 vCPUs (Intel Xeon).", "r²SCAN+rVV10 single point, 2 runs (12 atoms, 32 k-points, spin-polarised): 7 to 13 s each on 16 vCPUs (Intel Xeon).", "r²SCAN+rVV10 single point (12 atoms, 24 k-points): 9 s on 4 vCPUs (Intel Xeon).", "r²SCAN+rVV10 relaxation, 4 runs (12 atoms): from 5 s (24 k-points, 2 steps) to 20 s (32 k-points, 9 steps) on 16 vCPUs (Intel Xeon), summing to 50 s.", "r²SCAN+rVV10 single point with band energies, 3 runs (12 atoms, 32 k-points): from 13 s (bands at 92 k-points) to 51 s (bands at 145 k-points) on 16 vCPUs (Intel Xeon), summing to 77 s.", "r²SCAN+rVV10+SOC single point with band energies (12 atoms, 24 k-points, bands at 14 k-points): 16 s on 16 vCPUs (Intel Xeon).", "Together these used 45 vCPU-minutes."]}}